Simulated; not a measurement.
{"formula": "BaMg10Au2", "space_group": "Fmmm", "property": "Bader charges", "method": {"name": "r²SCAN, with Bader's analysis of the density", "program": "our DFT code", "known_error": "In our tests on over 100 crystals, our DFT code's and VASP's mean charges of an element differed by 0.01 e in the median, and by about 0.3 e at most, in perchlorates, where our DFT code's match a calculation with all the electrons."}, "notes": ["A Bader charge is not an oxidation state: in a salt it's usually smaller, and in an alloy it also counts how the atoms share the space.", "Our own script averages the atoms' charges, and gives any maximum of the density on a bond between two like atoms of a non-metal or metalloid to those atoms.", "Electrons between the atoms, as in an electride, count as an atom's unless the density has a maximum there.", "The values leave out spin–orbit coupling."], "caution": "Some of these results are doubtful; see the notes after them.", "structure": {"cell": {"a": 5.785, "b": 14.207, "c": 14.76}, "sites": [["Ba", "4a", 0, 0, 0], ["Mg", "8e", 0.25, 0.25, 0], ["Mg", "16m", 0, 0.1064, 0.3805], ["Mg", "16m", 0, 0.1669, 0.1825], ["Au", "8d", 0.25, 0, 0.25]], "relaxed_in": "r²SCAN", "starting_structure": "a calculated one from the Alexandria database"}, "values": {"mean_charges_e": {"Ba": 0.99, "Mg": null, "Au": -2.92}, "mean_basin_volumes_Å3": {"Ba": 30.0, "Mg": 16.2, "Au": 44.8}, "electrons_outside_the_atoms_per_formula_unit": null}, "ground_state": {"method": "r²SCAN", "program": "our DFT code", "energy_above_hull_meV_per_atom": 79, "magnetic_order": "none"}, "notes_on_the_results": {"notes": ["The density has maxima away from the nuclei, whose 2.11 electrons per formula unit belong to no atom.", "Some are so faint that a small change of the density could remove them. Mg has +0.70 e with them and about +0.48 without, so its charge is not settled.", "The basins leave out 7% of the cell, where the density is under 0.001 electrons per bohr³ or belongs to no atom."]}, "run_times": {"this_property": ["Our DFT code, r²SCAN single point with Bader charges (13 atoms, 320 k-points): 44 s on 16 vCPUs (Intel Xeon)."]}}